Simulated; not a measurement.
{"formula": "AgCu(BF4)2", "space_group": "P-3m1", "property": "band gap under pressure", "method": {"name": "r²SCAN, from cells of slightly less and more volume with the shape and atoms relaxed, at 0 K", "program": "dft", "known_error": "In our tests of r²SCAN on nine mostly stiff crystals without moments, the gap's dE/d ln V was on average 1.0 eV from the measured one and its dE/dP 7 meV per GPa, though a soft crystal's error per GPa can be many times that."}, "notes": ["The remaining notes are on the crystal's structure and ground state.", "r²SCAN puts Cu's and Ag's filled d levels too high, so such a compound's gap is typically 1 to 2 eV too narrow, and can close."], "caution": "Some of these results are doubtful; see the notes after them.", "values": {"gap_slope_with_pressure_meV_per_GPa": 29.9, "gap_slope_with_log_volume_eV": -1.24, "least_direct_gap_slope_with_log_volume_eV": -1.26, "hydrostatic_bulk_modulus_GPa": 41.4}, "structure": {"cell": {"a": 5.101, "c": 7.027}, "sites": [["Ag", "1a", 0, 0, 0], ["Cu", "1b", 0, 0, 0.5], ["B", "2d", "1/3", "2/3", 0.2135], ["F", "2d", "1/3", "2/3", 0.0163], ["F", "6i", 0.1833, 0.8167, 0.2811]], "relaxed_in": "r²SCAN", "starting_structure": "a calculated one from the Alexandria database"}, "ground_state": {"method": "r²SCAN", "program": "dft", "energy_above_hull_meV_per_atom": 65, "band_gap_eV": 1.17, "magnetic_order": "none"}, "notes_on_the_results": {"notes": ["With 2% less and more volume (steps of 0.02 in ln V), and the shape and atoms relaxed, the pressure changes by +0.88 and −0.78 GPa, which is a bulk modulus of 41.4 GPa. Each 1% of volume changes a by 0.26% and c by 0.47%.", "The r²SCAN gap changes by +25 meV when squeezed and by −25 meV when stretched, so dE/d ln V is −1.24 eV and dE/dP is 29.9 meV per GPa.", "The least direct gap changes by +25 meV when squeezed and by −25 meV when stretched, so its dE/d ln V is −1.26 eV and its dE/dP is 30.5 meV per GPa.", "In this method a strain lowers the structure's energy, so it is mechanically unstable, and these results are for it with its symmetry kept."]}, "run_times": {"this_property": ["r²SCAN relaxation in a fixed cell, 7 runs (12 atoms, 288 k-points): from 6 s (1 step) to 12 s (4 steps) on 16 vCPUs (AMD EPYC), summing to 59 s.", "r²SCAN single point with band energies, 3 runs (12 atoms, 72 k-points, bands at 24 k-points): 7 to 11 s each on 4 vCPUs (AMD EPYC), summing to 29 s.", "Together these used 18 vCPU-minutes."]}}